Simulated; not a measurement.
{"formula": "Pt2ZnGa4", "space_group": "R-3m", "property": "plasma frequency and Fermi velocity", "method": {"name": "r²SCAN", "program": "The DFT code and BoltzTraP2 26.3.1", "known_error": "In our tests on 28 metals, its plasma frequencies missed the measured ones by 13% in the median and were mostly too high, most of all in the magnets Fe and FeSn, at 1.7 and 2.6 times the measured."}, "notes": ["BoltzTraP2 interpolated the bands from 198 irreducible k-points. The sums over the Fermi surface are at 300 K, without spin–orbit coupling. The plasma frequency is Drude's, unscreened. All electrons are taken to have one mean free path λ, which isn't calculated. Correlations that make electrons heavier are left out."], "structure": {"cell": {"a": 4.057, "c": 26.173}, "sites": [["Pt", "6c", 0, 0, 0.0967], ["Zn", "3a", 0, 0, 0], ["Ga", "6c", 0, 0, 0.1957], ["Ga", "6c", 0, 0, 0.3925]], "relaxed_in": "r²SCAN", "starting_structure": "a calculated one from the Alexandria database"}, "values": {"plasma_frequency_eV": 6.32, "rms_fermi_velocity_1e5_m_per_s": 7.9, "resistivity_times_mean_free_path_1e-16_ohm_m2": 10.8, "lowest_plasma_frequency_eV": 4.12, "highest_plasma_frequency_eV": 7.17, "resistivity_times_mean_free_path_along_best_axis_1e-16_ohm_m2": 8.69, "resistivity_times_mean_free_path_along_worst_axis_1e-16_ohm_m2": 21.2}, "ground_state": {"method": "r²SCAN", "program": "dft", "energy_above_hull_meV_per_atom": 62, "magnetic_order": "none"}, "notes_on_the_results": {"notes": ["The plasma frequency is 7.17 eV in the ab plane and 4.12 along c, with a root mean square of 6.32. On their own k-mesh, these sums have 0.44 states per eV and atom at the Fermi level.", "The resistivity times λ is 8.69 × 10⁻¹⁶ Ω m² in the ab plane and 21.2 along c, with a harmonic mean of 10.8."]}, "run_times": {"this_property": ["r²SCAN single point with band energies, 2 runs (7 atoms, 432 k-points): 7 s (bands at 80 k-points) and 7 s (bands at 198 k-points) on 4 vCPUs (AMD EPYC).", "r²SCAN single point with band energies (7 atoms, 432 k-points, bands at 320 k-points): 11 s on 16 vCPUs (AMD EPYC).", "BoltzTraP2, band interpolation and Boltzmann transport, 2 runs (7 atoms, 6 bands): 12 s (80 irreducible k-points) and 13 s (198 irreducible k-points) on 4 vCPUs (Intel Xeon).", "Together these used 5.5 vCPU-minutes."]}}